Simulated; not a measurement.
{"formula": "C12H12ClNO5", "space_group": "P2_1", "property": "relaxed structure and formation energy", "method": {"name": "r²SCAN+rVV10", "program": "dft", "known_error": "On molecular and organic crystals with hydrogen in our tests, none with a Hubbard U, it put 14 formation energies 0.1 eV per atom below their measured enthalpies, and made volumes 5% too small, on average. Its competing phases and elements may have used any of our builds. Put on one zero, their energies agreed within 0.13 meV per atom in nine of ten, but about one magnetic run in fifty ended in another state."}, "notes": ["The hull is built from a list of measured and predicted phases of these elements, in the same method. Most of those were relaxed by a learned potential and then loosely by DFT, which in a few left the potential's cell as it was.", "The formation energy leaves out zero-point energy, which matters with so much hydrogen, and in our tests those of compounds rich in N–H bonds lay 0.06 to 0.19 eV per atom below their measured enthalpies.", "The cohesive energy is relative to free atoms, and not to free molecules.", "An organic compound can lie far above the hull and still keep, since its bonds change only over high barriers.", "The groups are judged by their atoms' distances, and leave out bonds to metals.", "A label such as C1 counts that element's sites, in the structure's order.", "The formation energy is relative to graphite, H₂ molecules, O₂ molecules, N₂ molecules and Cl₂ molecules.", "Our list of phases has no other structure of this formula, so none was compared.", "In a crystal of molecules, the gap in r²SCAN+rVV10 was typically 35 to 45% narrower than by G₀W₀ in our tests."], "values": {"formation_energy_eV_per_atom": -0.367, "energy_above_hull_meV_per_atom": 249, "cohesive_energy_eV_per_atom": 4.91, "band_gap_eV": 3.73, "gap_is_direct": true, "least_direct_gap_eV": 3.73, "density_g_per_cm3": 1.59, "volume_Å3_per_atom": 9.61, "magnetic_order": "none", "covalent_groups_of_non_metals_per_formula_unit": {"C12H12ClNO5": 1}, "dimensions_of_bonding": 0, "is_polar": true, "nearest_neighbours_Å": {"H–O": 0.98, "H–N": 1.03, "C–H": 1.08, "C–O": 1.21, "C–C": 1.39, "C–Cl": 1.74}, "neighbours": {"C1": "1 O at 1.40 Å and 3 C (1 at 1.53, 1 at 1.54 and 1 at 1.56 Å)", "C2, C6, C7 and C9": "1 H at 1.08 Å and 2 C at 1.39 to 1.40 Å (C–C–C 119 to 121°)", "C3": "3 C (1 at 1.39, 1 at 1.40 and 1 at 1.53 Å)", "C4": "1 O at 1.21 Å, 1 N at 1.37 Å (O–C–N 124°) and 1 C at 1.56 Å", "C5": "2 O at 1.21 and 1.32 Å (127° apart) and 1 C at 1.54 Å", "C8": "2 C at 1.39 Å (121° apart) and 1 Cl at 1.74 Å", "C10": "1 H at 1.09 Å, 1 O at 1.22 Å and 1 N at 1.37 Å (O–C–N 121°)", "C11": "2 H at 1.09 Å (110° apart), 1 O at 1.46 Å and 1 C at 1.51 Å (O–C–C 110°)", "C12": "3 H at 1.09 Å and 1 C at 1.51 Å", "H1, H3, H4, H5, H6, H8, H9, H10, H11 and H12": "1 C at 1.08 to 1.09 Å", "H2": "1 O at 0.98 Å, facing 1 O at 2.03 Å (O–H···O 116°)", "H7": "1 N at 1.03 Å, facing 1 O at 1.81 Å (N–H···O 164°)", "O1, O3 and O5": "1 C at 1.21 to 1.22 Å", "O2": "1 H at 0.98 Å and 1 C at 1.40 Å", "O4": "2 C at 1.32 and 1.46 Å (118° apart)", "N": "1 H at 1.03 Å and 2 C at 1.37 Å (C–N–C 124°)", "Cl": "1 C at 1.74 Å"}, "lowest_mixture_of_other_formulas": [{"formula": "H2O", "space_group": "R-3", "share_of_atoms": 0.387, "formation_energy_eV_per_atom": -1.067, "structure_is_from": "the Materials Project"}, {"formula": "C", "share_of_atoms": 0.371}, {"formula": "NH4Cl", "space_group": "P-43m", "share_of_atoms": 0.194, "formation_energy_eV_per_atom": -0.706, "structure_is_from": "the Materials Project"}, {"formula": "CO2", "space_group": "Pa-3", "share_of_atoms": 0.048, "formation_energy_eV_per_atom": -1.384, "structure_is_from": "the Materials Project"}], "energy_above_that_mixture_meV_per_atom": 249}, "structure": {"cell": {"a": 8.525, "b": 5.688, "c": 12.7, "beta": 104.7}, "sites": [["C", "2a", 0.0499, 0, 0.3222], ["C", "2a", 0.074, 0.2627, 0.1641], ["C", "2a", 0.1084, 0.0504, 0.2205], ["C", "2a", 0.1089, 0.2022, 0.4053], ["C", "2a", 0.1356, 0.4818, 0.7016], ["C", "2a", 0.1317, 0.3051, 0.0729], ["C", "2a", 0.2032, 0.8826, 0.1856], ["C", "2a", 0.2247, 0.1342, 0.0391], ["C", "2a", 0.2609, 0.9229, 0.0943], ["C", "2a", 0.3606, 0.361, 0.5149], ["C", "2a", 0.3892, 0.662, 0.7814], ["C", "2a", 0.4462, 0.8466, 0.7144], ["H", "2a", 0.0017, 0.3958, 0.1909], ["H", "2a", 0.0343, 0.7028, 0.3932], ["H", "2a", 0.1045, 0.4686, 0.0283], ["H", "2a", 0.2331, 0.7209, 0.231], ["H", "2a", 0.2935, 0.5243, 0.5168], ["H", "2a", 0.3346, 0.7925, 0.0669], ["H", "2a", 0.3369, 0.0426, 0.4382], ["H", "2a", 0.4036, 0.8095, 0.6276], ["H", "2a", 0.4032, 1.021, 0.7289], ["H", "2a", 0.4293, 0.4868, 0.7658], ["H", "2a", 0.4277, 0.7002, 0.8683], ["H", "2a", 0.4213, 0.3466, 0.2642], ["O", "2a", 0.0213, 0.3542, 0.4259], ["O", "2a", 0.1177, 0.7888, 0.369], ["O", "2a", 0.197, 0.3124, 0.6702], ["O", "2a", 0.2122, 0.6616, 0.7566], ["O", "2a", 0.4967, 0.8327, 0.439], ["N", "2a", 0.2728, 0.188, 0.4515], ["Cl", "2a", 0.297, 0.1861, 0.925]], "relaxed_in": "r²SCAN+rVV10", "before_relaxation": {"source": "a measured one from the Crystallography Open Database", "space_group": "P2_1", "cell": {"a": 8.656, "b": 5.919, "c": 13.168, "beta": 104.52}, "sites": [["C", "2a", 0.0531, 0, 0.3194], ["C", "2a", 0.0783, 0.253, 0.1675], ["C", "2a", 0.1105, 0.0477, 0.2201], ["C", "2a", 0.1139, 0.1917, 0.3988], ["C", "2a", 0.1302, 0.4849, 0.7026], ["C", "2a", 0.134, 0.2943, 0.079], ["C", "2a", 0.2002, 0.8873, 0.1843], ["C", "2a", 0.2206, 0.1313, 0.0441], ["C", "2a", 0.2548, 0.9273, 0.0956], ["C", "2a", 0.3615, 0.3369, 0.5069], ["C", "2a", 0.3786, 0.6619, 0.7814], ["C", "2a", 0.4274, 0.8351, 0.7157], ["H", "2a", 0.0194, 0.3628, 0.1917], ["H", "2a", 0.051, 0.7087, 0.3818], ["H", "2a", 0.1126, 0.4314, 0.0437], ["H", "2a", 0.2241, 0.7512, 0.2201], ["H", "2a", 0.3137, 0.4758, 0.512], ["H", "2a", 0.3137, 0.818, 0.0711], ["H", "2a", 0.316, 0.0567, 0.4373], ["H", "2a", 0.3836, 0.7995, 0.6431], ["H", "2a", 0.3889, 0.98, 0.731], ["H", "2a", 0.419, 0.5156, 0.7671], ["H", "2a", 0.4232, 0.6968, 0.8549], ["H", "2a", 0.4582, 0.3387, 0.2698], ["O", "2a", 0.0327, 0.3479, 0.414], ["O", "2a", 0.1184, 0.795, 0.3638], ["O", "2a", 0.1917, 0.3295, 0.6707], ["O", "2a", 0.2042, 0.6539, 0.7594], ["O", "2a", 0.4998, 0.8101, 0.4471], ["N", "2a", 0.2732, 0.1709, 0.4481], ["Cl", "2a", 0.2902, 0.182, 0.9331]]}}, "measured": ["Measured at an unlisted temperature: a = 8.656 Å, b = 5.919 Å, c = 13.168 Å and β = 104.52° (Journal of Organic Chemistry, 2011; COD 4026498). The relaxed volume is 8.8% smaller. In the measured cell, the relaxed fractional coordinates put every atom but H within 0.21 Å of its measured place, and every H within 0.33 Å. A measured place of H is often rough, above all where it was found with X-rays, which hardly see H and put it too near the atom that it is bonded to."], "notes_on_the_results": {"notes": ["DFT reaches this structure both by itself and after a learned potential has taken the relaxation's first steps. No distortion of lower symmetry was looked for, except any that an order of spins or orbitals brings, so the crystal may be unstable against one.", "Its volume ends 9% smaller than in the measured structure from which it began. The calculation leaves out thermal and zero-point expansion.", "The strongest bonds, judged by their lengths, form separate C₁₂H₁₂O₅NCl groups, and the shortest contact between those is H–O at 1.81 Å. Between atoms other than H it is C–O at 2.70 Å.", "No moments survive from a start with parallel spins.", "The band gap is direct, at the zone-boundary point k = (0.5, 0, 0). Here k is in the reciprocal axes of the conventional cell."]}, "run_times": {"relaxation_and_ground_state": ["The learned potential PET-MAD, first guess at the structure, which DFT may not use (62 atoms): 52 s on 4 vCPUs (AMD EPYC).", "r²SCAN+rVV10 single point, 2 runs (62 atoms, 18 k-points, spin-polarised): 29 to 30 s each on 16 vCPUs.", "r²SCAN+rVV10 relaxation, 4 runs (62 atoms): from 12 s (12 k-points, 5 steps) to 55 s (18 k-points, 14 steps) on 16 vCPUs, summing to 2.3 min.", "r²SCAN+rVV10 single point with band energies, 2 runs (62 atoms, 18 k-points): 8 s (bands at 5 k-points) and 32 s (bands at 55 k-points) on 16 vCPUs (AMD EPYC).", "Together these used 67 vCPU-minutes."]}}